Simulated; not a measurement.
{"formula": "Ba6Te3SeS2", "space_group": "C2/m", "property": "point defect", "of": {"defect": "N on Se's site"}, "method": {"name": "r²SCAN+rVV10 supercell at one k-point, searched from several starting structures in PBEsol, corrected for its size, and set against HSE06's band edges", "program": "VASP 6.6.1, with our DFT code for the band edges and the permittivity, and pydefect 0.10.1 for the correction", "known_error": "Twenty-four acceptors' levels were 0.26 eV from measured ones on average, and mostly too deep; formation energies were 0.5 eV off for Schottky and Frenkel pairs, nearly all in halides, and a like calculation of neutral oxygen vacancies was 0.8 eV off."}, "notes": ["Charges from +3 to −1 were calculated, in a supercell of 48 atoms whose images lie 12.6 Å apart. There, at one mean-value k-point, away from Γ, VASP relaxed 19 defect structures with PBEsol, and then, with r²SCAN+rVV10, the best at each charge that the defect held. A relaxation stops, often at its first step in the second functional, once it is predicted to gain under 4 meV more in the first or 8 meV in the second, and that gain is counted. One that runs out of steps may have up to 50 meV left. The size correction (after Kumagai and Oba) uses a static permittivity of 12.1 to 12.3 by axis.", "N₂ is taken as no richer than at 1000 K and 1 bar, and all else is at 0 K.", "Each charge's spin was chosen at a k-point that splits degenerate levels, and in PBEsol unless another came close there, so a higher one may be the true one. Only the nearest neighbours are listed, so longer bonds may be left out.", "The remaining notes are on the crystal's structure and ground state.", "The gap in r²SCAN+rVV10 is typically 20 to 30% too narrow, by our tests.", "With spin–orbit coupling a gap in r²SCAN+rVV10 is usually too narrow, so it needn't be nearer the real one than the gap without."], "caution": "Some of these results are doubtful; see the notes after them.", "structure": {"cell": {"a": 8.233, "b": 14.259, "c": 8.277, "beta": 109.37}, "sites": [["Ba", "4i", 0.2376, 0, 0.729], ["Ba", "8j", 0.246, 0.3306, 0.73], ["Te", "2a", 0, 0, 0], ["Te", "4g", 0, 0.3351, 0], ["Se", "2d", 0, 0.5, 0.5], ["S", "4h", 0, 0.167, 0.5]], "relaxed_in": "r²SCAN+rVV10", "starting_structure": "a calculated one from the Alexandria database"}, "values": {"host_band_gap_eV": 2.35, "stable_charges": [1, 0, -1], "transition_levels": [{"charges": "+1/0", "above_valence_band_eV": 0.3, "below_conduction_band_eV": 2.05}, {"charges": "0/-1", "above_valence_band_eV": 1.31, "below_conduction_band_eV": 1.04}], "formation_energy_with_fermi_level_at_valence_band_top_eV": {"+1": 1.58, "0": 1.88, "-1": 3.19}, "formation_energy_with_fermi_level_in_mid_gap_eV": 1.88, "growth_for_these_energies": {"favours_the_defect": "most", "chemical_potentials_from_elements_at_0_K_eV": {"N": -1.03, "Se": -4.14}, "in_equilibrium_with": ["the phases into which the crystal would decompose, in its place", "N₂ gas at 1000 K and 1 bar", "solid BaSe from the Materials Project", "solid BaTe from the Materials Project", "solid Ba₆N₂Te₃ (structure by analogy)"]}, "unpaired_electrons": {"+1": 2, "0": 1, "-1": 0}, "capture_of_a_carrier": {"charge_before": -1, "captures": "hole", "zero_phonon_line_eV": 1.31, "relaxation_energy_eV": 0.58, "mean_phonon_energy_meV": 15, "huang_rhys_factor": 39.2, "classical_barrier_to_nonradiative_capture_eV": 0.23, "emission_peak_if_radiative_eV": 0.73, "emission_width_at_300_K_eV": 0.41}}, "ground_state": {"method": "r²SCAN+rVV10", "program": "our DFT code", "energy_above_hull_meV_per_atom": 26, "magnetic_order": "none"}, "notes_on_the_results": {"notes": ["Aligned by the mean electrostatic potential, HSE06's valence-band top lies 0.28 eV below r²SCAN+rVV10's, and its conduction-band bottom 0.24 eV above r²SCAN+rVV10's, whose gap is 1.83 eV with the supercell's settings. These values leave out spin–orbit coupling, which narrows the ground state's gap by 0.23 eV. Unless it is said below, a deep level stays put while those edges move, so its depth changes by that edge's shift.", "At a charge of −1, it has 6 Ba at 2.94 to 3.04 Å, where Se had 6 Ba at 3.32 Å. At a charge of 0, with one unpaired electron and 96% of the atoms' spin on one N, it has 6 Ba at 3.05 to 3.22 Å, where Se had 6 Ba at 3.32 Å. At a charge of +1, with two unpaired electrons and 91% of the atoms' spin on one N, it has 6 Ba at 3.21 to 3.38 Å, where Se had 6 Ba at 3.32 Å.", "These energies put the crystal 26 meV per atom above its competing phases of other formulas, which is within the functional's error, so it is taken as level with them, which narrows the chemical potentials' range or fixes them.", "At a charge of −1 the defect can capture a hole from the valence-band top, which frees 1.31 eV. The atoms then move, by 5.1 amu^½ Å in mass-weighted distance, and give 0.58 eV to phonons, so the emission peaks at 0.73 eV. Of that relaxation, 0.19 eV is the correction for the cell's size, mostly for the ions' polarisation beyond it. The motion and its forces are only those within the cell. By the forces that set off that motion, the phonons' mean energy is 15 meV, and so the Huang–Rhys factor is 39. That makes the band 0.22 eV wide at half its height in the cold, and 0.41 eV at 300 K. The two states' parabolas cross 0.23 eV up, which is the classical barrier to capture without light. Any error in HSE06's gap passes into these energies. Stiff modes rule the phonons' mean energy, so the Huang–Rhys factor is a lower bound. In our tests in GaN, this method's emission peaks were 0.15 to 0.9 eV too low.", "At a charge of +3 and +1 at least one starting structure didn't settle, or rearranged the whole cell, and is left out."]}, "run_times": {"this_property": ["Our DFT code, r²SCAN single point, 2 runs (12 atoms): 15 s (3×3×3 k-mesh) and 36 s (100 k-points) on 4 vCPUs (AMD EPYC).", "Our DFT code, r²SCAN single point with band energies, 3 runs (12 atoms, 3×3×3 k-mesh): from 11 s (bands at 47 k-points) to 21 s (bands at 75 k-points) on 16 vCPUs (AMD EPYC), summing to 43 s.", "Our DFT code, HSE06 single point with band energies (12 atoms, 3×3×3 k-mesh, bands at 3 k-points): 3.8 min on 16 vCPUs (Intel Xeon).", "Our DFT code, r²SCAN single point with band energies (12 atoms, 36 k-points, bands at 4 k-points): 29 s on 4 vCPUs (Intel Xeon).", "Our DFT code, r²SCAN DFPT Γ-point phonons, permittivity and Born charges with their ground state (12 atoms, 32 k-points, further k-points of its own for the field's response): 98 s on 16 vCPUs (Intel Xeon).", "pydefect, finite-size charge corrections, 21 runs: 2 to 4 s each on 4 vCPUs, summing to 52 s.", "Its runs, timed or not, include those on the perfect crystal, and any on an element, but not those behind its hull of competing phases."]}}